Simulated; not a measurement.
{"formula": "KLiSe", "space_group": "P4/nmm", "property": "relaxed structure and formation energy", "method": {"name": "r²SCAN", "program": "dft", "known_error": "On compounds other than oxides and halides in our tests, it missed measured formation enthalpies by 0.06 eV per atom and volumes by 1.6% on average. Its competing phases and elements may have used one too. Put on one zero, their energies agreed within 0.13 meV per atom in nine of ten, but about one magnetic run in fifty ended in another state."}, "notes": ["A learned potential took the relaxation's first steps, and DFT finished it. No distortion of lower symmetry was looked for, except any that an order of spins or orbitals brings, so the crystal may be unstable against one.", "The hull is built from a list of measured and predicted phases of these elements, in the same method. Most of those were relaxed by a learned potential and then loosely by DFT, which in a few left the potential's cell as it was.", "The formation energy is relative to bcc K, bcc Li and trigonal Se.", "The gap in r²SCAN is typically 20 to 30% too narrow, by our tests."], "caution": "Some of these results are doubtful; see the notes after them.", "values": {"formation_energy_eV_per_atom": -1.412, "energy_above_hull_meV_per_atom": 0, "cohesive_energy_eV_per_atom": 3.06, "band_gap_eV": 3.22, "gap_is_direct": false, "least_direct_gap_eV": 3.24, "density_g_per_cm3": 2.84, "volume_Å3_per_atom": 24.37, "magnetic_order": "none", "dimensions_of_bonding": 3, "is_polar": false, "nearest_neighbours_Å": {"Li–Se": 2.64, "K–Li": 3.32}, "neighbours": {"K": "4 Li at 3.32 Å, 5 Se (4 at 3.35 and 1 at 3.39 Å) and 4 K at 3.94 Å [1 more Se at 3.84 Å]", "Li": "4 Se at 2.64 Å, 4 Li at 3.18 Å and 4 K at 3.32 Å [LiSe₄ tetrahedron, angles 106 to 117°]", "Se": "4 Li at 2.64 Å and 5 K (4 at 3.35 and 1 at 3.39 Å)"}, "lowest_mixture_of_other_formulas": [{"formula": "K2Se", "space_group": "Fm-3m", "share_of_atoms": 0.5, "formation_energy_eV_per_atom": -1.299, "structure_is_from": "the Materials Project"}, {"formula": "Li2Se", "space_group": "Fm-3m", "share_of_atoms": 0.5, "formation_energy_eV_per_atom": -1.429, "structure_is_from": "the Materials Project"}], "energy_above_that_mixture_meV_per_atom": -48}, "measured": ["Measured at an unlisted temperature: a = 4.517 Å and c = 7.241 Å (Zeitschrift für Naturforschung B 44, 1607, 1989; COD 7222979). The relaxed volume is 1.0% smaller. In the measured cell, the relaxed fractional coordinates put every atom within 0.12 Å of its measured place. One K atom's 4 nearest K in the measured crystal lie at a mean of 3.82 Å, and in the relaxed one the same atoms lie at a mean of 3.94 Å. Either the calculation or the measurement may be at fault, since published coordinates are often much less sure than the cell.", "Measured: volume 24.62 Å³/atom (diffraction)."], "structure": {"origin_choice": 2, "cell": {"a": 4.498, "c": 7.227}, "sites": [["K", "2c", 0.25, 0.25, 0.3387], ["Li", "2a", 0.75, 0.25, 0], ["Se", "2c", 0.25, 0.25, 0.8076]], "relaxed_in": "r²SCAN", "before_relaxation": {"source": "a measured one from the Crystallography Open Database", "space_group": "P4/nmm", "origin_choice": 2, "cell": {"a": 4.517, "c": 7.241}, "sites": [["K", "2c", 0.25, 0.25, 0.3547], ["Li", "2a", 0.75, 0.25, 0], ["Se", "2c", 0.25, 0.25, 0.8004]]}}, "notes_on_the_results": {"notes": ["Through its 4 Se, Li shares edges with 4 Li, and corners with 4 Li (Li–Se–Li 117°). That count leaves out K.", "Learned potentials relaxed some other structures of this formula and put them higher, and DFT didn't calculate them, so one may still be lower. The nearest is in space group Pnma, and is estimated to lie about 45 meV per atom higher.", "The relaxed crystal is itself among the listed phases, one from the Materials Project, and the Materials Project or the COD lists a sample in its space group.", "No moments survive from a start with parallel spins.", "The band gap is indirect, from Z to Γ. The least direct gap lies at Γ."]}, "run_times": {"relaxation_and_ground_state": ["r²SCAN single point, 2 runs (6 atoms): 7 s (294 k-points) and 9 s (64 k-points, spin-polarised) on 4 vCPUs (AMD EPYC).", "r²SCAN relaxation (6 atoms, 64 k-points, 5 steps): 10 s on 4 vCPUs (AMD EPYC).", "r²SCAN single point with band energies, 2 runs (6 atoms, 64 k-points): 5 s (bands at 11 k-points) and 7 s (bands at 64 k-points) on 4 vCPUs (AMD EPYC).", "Together these used 2.5 vCPU-minutes."]}}